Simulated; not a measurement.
{"formula": "SiS2", "space_group": "I-42d", "property": "point defect", "of": {"defect": "N on S's site"}, "method": {"name": "HSE06 supercell at one k-point, with the atoms held where r²SCAN left them after a search in PBEsol, and corrected for its size", "program": "VASP 6.6.1, with our DFT code for the band gap and the permittivities, and pydefect 0.10.1 for the correction", "known_error": "Only two deep acceptors' levels were checked, which were 0.06 and 0.13 eV deeper than measured."}, "notes": ["Charges from +1 to −1 were calculated, in a supercell of 48 atoms whose images lie 11.1 Å apart. There, at one mean-value k-point, away from Γ, VASP relaxed nine defect structures with PBEsol, and then, with r²SCAN, the best at each charge that the defect held. A relaxation stops, often at its first step in the second functional, once it is predicted to gain under 4 meV more in the first or 8 meV in the second, and that gain is counted. One that runs out of steps may have up to 50 meV left. The size correction (after Kumagai and Oba) uses a static permittivity of 6.7 to 7.7 by axis.", "Only the nearest neighbours are listed, so longer bonds may be left out.", "The remaining notes are on the crystal's structure and ground state.", "The measured crystal that matches it was made under high pressure, and may be only metastable at normal pressure.", "A real form can lie above another if it is made at high pressure or temperature. DFT can also misrank two forms, as r²SCAN puts rutile above anatase, and hcp Co above bcc.", "The gap in r²SCAN is typically 20 to 30% too narrow, by our tests."], "caution": "Some of these results are doubtful; see the notes after them.", "values": {"host_band_gap_eV": 4.2, "stable_charges": [1, 0, -1], "transition_levels": [{"charges": "+1/0", "above_valence_band_eV": 0.03, "below_conduction_band_eV": 4.17}, {"charges": "0/-1", "above_valence_band_eV": 0.98, "below_conduction_band_eV": 3.22}]}, "structure": {"cell": {"a": 5.553, "c": 8.7}, "sites": [["Si", "4a", 0, 0, 0], ["S", "8d", 0.2177, 0.25, 0.125]], "relaxed_in": "r²SCAN", "starting_structure": "a measured one from the Crystallography Open Database"}, "ground_state": {"method": "r²SCAN", "program": "our DFT code", "energy_above_hull_meV_per_atom": 22, "magnetic_order": "none"}, "notes_on_the_results": {"notes": ["VASP then ran HSE06 on three of the defect's structures and on the perfect cell, with the atoms held. Those are the states that were stable in r²SCAN or might become so, and the hybrid hasn't tested any other charge. The valence-band top is the perfect cell's highest level, moved by r²SCAN's step from its k-point to the true top, and the gap of 4.2 eV is HSE06's by our DFT code.", "As the Fermi level rises through the gap, the defect's charge goes from +1 to 0, then −1. (+1/0) lies 0.03 eV above the valence-band top and 4.17 eV below the conduction-band bottom. (0/−1) lies 0.98 eV above the valence-band top and 3.22 eV below the conduction-band bottom.", "Counting from the valence-band top, the study from r²SCAN's energies, in the same gap, has (0/−1) at 1.06 eV.", "At a charge of −1, it has 2 Si at 1.64 Å, where S had 2 Si at 2.14 Å, and lies 0.5 Å off the site. At a charge of 0, with one unpaired electron and 70% of the atoms' spin on one N, it has 2 Si at 1.69 Å, where S had 2 Si at 2.14 Å, and lies 0.7 Å off the site. At a charge of +1, it has 2 Si at 1.72 to 1.77 Å and 1 S at 1.80 Å, where S had 2 Si at 2.14 Å, and lies 0.8 Å off the site, and one S atom has moved 2.0 Å towards the defect's site.", "The level (+1/0) lies so near the valence-band top that the charge +1 may not be stable. HSE06 often makes so wide a gap too narrow, by a few tenths of an eV or, in the widest, by over 2 eV, so levels may lie further from one edge or both than is given, and one just inside the true gap may be missed.", "The remaining notes are on the crystal's structure and ground state.", "The crystal lies 22 meV per atom above another structure of this formula, one built by analogy with a form of GeS₂, in space group P2_1/c, whose strongest bonds, judged by their lengths, form layers."]}, "run_times": {"this_property": ["Our DFT code, r²SCAN single point (6 atoms, 75 k-points): 5 s on 4 vCPUs (AMD EPYC).", "Our DFT code, HSE06 single point with band energies (6 atoms, 75 k-points, bands at 2 k-points): 17 s on 16 vCPUs (AMD EPYC).", "Our DFT code, r²SCAN single point with band energies (6 atoms, 128 k-points, bands at 4 k-points): 5 s on 4 vCPUs (AMD EPYC).", "Our DFT code, r²SCAN DFPT Γ-point phonons, permittivity and Born charges with their ground state (6 atoms, 75 k-points, further k-points of its own for the field's response): 19 s on 4 vCPUs (AMD EPYC).", "pydefect, finite-size charge corrections, 10 runs: 2 to 3 s each on 4 vCPUs (Intel Xeon), summing to 21 s.", "Its runs, timed or not, include those on the perfect crystal, and the semilocal search for the defect's structures."]}}